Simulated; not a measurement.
{"step": "SiIN(C(CH3)(NCH3))(CH3)* → SiN(C(CH3)(NCH3))(CH3)* + I*", "face": "NiSi(010)", "about": "Part of a network of reactions for the thermal atomic layer deposition of NiSi on itself. The slab was cut from the crystal at rev-vdW-DF2's lattice (a = 5.156, b = 3.364, c = 5.600 Å), and is 6.7 Å thick, with its lowest 40% of atoms held and Ni and Si outermost. In rev-vdW-DF2 its surface energy is 16% above that of the lowest face that was tried, (111), at chemical potentials midway between those of the film's equilibria with its two neighbouring solids. In rev-vdW-DF2's tests of this slab with Cl, CO and an adatom, a finer k-mesh than the energies' moved an energy of adsorption by up to 0.01 eV (0.9%), a wider cell (where the site was the same) by 0.05 eV (3.9%), and more held layers by 0.03 eV (2.3%), where the percentages are of those energies' mean size. Large adsorbates in the wide cell also shift the top atoms sideways, by up to 0.5 Å, which those tests don't cover. ", "method": "Plane-wave PAW DFT in our DFT code. rev-vdW-DF2 made the structures and vibrations, from starts that learned potentials proposed, and r²SCAN+rVV10, optB88-vdW and RPBE are single points on those structures. optB88-vdW is close kin to rev-vdW-DF2, so their agreement shows little, and RPBE has no dispersion, so it binds large fragments too weakly. A star marks what is adsorbed. Each fragment is alone in its cell on a clean face, where a film that grows is crowded and rough. Energies are electronic, with no zero-point energy unless they say so. The slab is Ni40Si40, with its lowest 32 atoms held, in a cell of 1.16 nm² by 25 Å, with a dipole correction. Its k-mesh is 2×2 shifted for structures and 3×3 shifted for energies, which are extrapolated from a Gaussian smearing of 0.2 eV. Each energy had a search for lower electronic states. rev-vdW-DF2's also tested for a magnet, and the other methods have spin only where it found one. Wavenumbers are with the slab held still, so by the reduced mass the stretch of a bond to one of its atoms is too low, by up to about half where that atom is much the lighter. Reactants and products are each at their lowest found, and apart, from runs that aren't among those timed here. Atoms count as bonded within 1.22 times the sum of their covalent radii plus 0.1 Å, and hollows of different stacking aren't told apart.", "search": "The learned potential PET-MAD began 18 scans and 40 guesses with the bonds half made, and refined the lowest, which it also tried at 24 other places. Another learned potential climbed from 32 copies of the lowest tops. DFT tried 2 of the lowest paths, and a lower one may exist. Moves between sites and conformers are taken to be faster than the step. One calculator jumped between all these structures, which is the likely cause of any warning on its trajectory's energy.", "known_errors": ["Against 15 barriers of small molecules on Ru, Rh, Ir and NiAl, derived from measurements (three are those of functionals that match molecular beams, one of them RPBE), the mean absolute error was 0.41 eV (46% of the mean size) in rev-vdW-DF2, 0.50 (55%) in r²SCAN+rVV10, 0.35 (39%) in optB88-vdW and 0.16 (18%) in RPBE. On average rev-vdW-DF2 put the 7 from the gas 0.56 eV (77%) too low, the 5 splittings on the surface 0.29 eV (31%) too low and the 3 recombinations 0.28 eV (22%) too high. In rev-vdW-DF2, 29 differences between them of over 0.2 eV (0.87 on average) were 58% off, and 86% had the right sign. So rev-vdW-DF2 missed our pass mark (0.2 eV and 25%, with differences under 50% off and 85% right in sign). RPBE met it. Trends between faces are barely tested. No measured case had a halogen, a precursor or a large ligand, or was on Mo or a silicide.", "A random 162 steps were searched again on PET-MAD alone, about three times as hard and from another seed. In rev-vdW-DF2 its top was over 0.1 eV lower (about 14% of a typical barrier) in 24, and that much higher in 11. Only 10 of the lower ones were converged saddles that lead to the products, and those were at most 0.5 eV lower.", "As a test of the program alone, VASP made r²SCAN+rVV10 single points on the same structures for 1099 steps of smaller fragments without spin. Its barriers differed from our DFT code's by a mean 0.004 eV (0.6% of their mean size), and by at most 0.03."], "outcome": "The top is a saddle that was converged on DFT's forces, with a negative curvature along its mode. DFT relaxations from its two sides gave the structures before and after it. Those could stop at 0.05 eV/Å, so either may be a shelf and no true minimum.", "top_above_the_reactants_eV": {"rev-vdW-DF2": 0.05, "r²SCAN+rVV10": 0.03, "optB88-vdW": 0.1, "RPBE": 0.19, "range": "0.16 eV, of values near zero (0.07 eV without RPBE)"}, "reaction_energy_eV": {"rev-vdW-DF2": -0.29, "r²SCAN+rVV10": -0.32, "optB88-vdW": -0.14, "RPBE": -0.54, "range": "0.40 eV, 124% of their mean size (0.18 eV without RPBE)", "signs": "agree"}, "rates": {"about": "By transition-state theory, at kT/h over the highest in free energy of the top and the two sides, with no tunnelling, diffusion or count of equivalent paths. Where two fragments meet, a constant is per site, and is to be multiplied by both coverages. The adsorbate's atoms vibrate harmonically on a rigid slab, with imaginary modes and those under 50 cm⁻¹ raised to that, which understates the entropy of what is loosely bound.", "°C": [200, 300, 400], "forward": {"rev-vdW-DF2_zero_point_change_to_the_top_eV": 0.0, "rev-vdW-DF2_prefactor_over_the_top_at_300_°C_per_s": "1.4e+12", "log10_rate_constant_per_s": {"rev-vdW-DF2": [11.7, 11.7, 11.8], "r²SCAN+rVV10": [11.8, 11.9, 11.9], "optB88-vdW": [11.1, 11.3, 11.4], "RPBE": [10.2, 10.5, 10.8], "range": [1.6, 1.4, 1.1], "range_without_RPBE": [0.7, 0.6, 0.5]}}, "backward": {"rev-vdW-DF2_zero_point_change_to_the_top_eV": -0.05, "rev-vdW-DF2_prefactor_over_the_top_at_300_°C_per_s": "2.8e+11", "log10_rate_constant_per_s": {"rev-vdW-DF2": [8.3, 8.9, 9.3], "r²SCAN+rVV10": [8.2, 8.8, 9.2], "optB88-vdW": [9.4, 9.7, 10.0], "RPBE": [4.2, 5.5, 6.3], "range": [5.2, 4.2, 3.7], "range_without_RPBE": [1.2, 0.9, 0.8]}}}, "in_rev-vdW-DF2": {"apart": {"SiIN(C(CH3)(NCH3))(CH3)*": "N to 1 Si; C to 1 Si; Si to 1 Ni and 2 Si", "SiN(C(CH3)(NCH3))(CH3)*": "N to 1 Si; Si to 2 Ni and 4 Si", "I*": "I to 1 Ni and 2 Si"}, "along_the_path": {"before": {"eV_against_the_top_on_the_structures_mesh": -0.05, "parting_Si16–I17_Å": 2.56, "bonded": "N to 1 Si; C to 1 Si; Si to 1 Ni and 2 Si"}, "top": {"eV_against_the_top_on_the_structures_mesh": 0.0, "parting_Si16–I17_Å": 2.72, "bonded": "N to 1 Si; C to 1 Si; Si to 1 Ni and 2 Si; I to 1 Si"}, "after": {"eV_against_the_top_on_the_structures_mesh": -0.19, "parting_Si16–I17_Å": 3.72, "bonded": "N to 1 Si; C to 1 Si; Si to 1 Ni and 2 Si; I to 1 Si"}}, "at_the_top": {"bonds_to_the_slab_Å": {"N5–Si(s)": [1.8], "C6–Si(s)": [1.97], "Si16–Ni(s)": [2.28], "Si16–Si(s)": [2.31, 2.64], "I17–Si(s)": [3.02]}, "own_bonds_Å": {"C1–N5": 1.48, "N5–C6": 1.5, "C6–C7": 1.53, "C6–N11": 1.48, "N11–C12": 1.46, "N11–Si16": 1.75, "Si16–I17": 2.72}, "bader_charge_e": -1.2, "bader_charges_e": {"C1": 0.3, "N5": -1.32, "C6": 0.03, "C7": 0.01, "N11": -1.39, "C12": 0.34, "Si16": 1.11, "I17": -0.37}, "work_function_eV": {"clean": 5.01, "with_it": 4.37}, "d_band_centre_of_the_bonded_atoms_when_clean_eV": -1.77, "largest_move_of_a_slab_atom_Å": 0.29, "wavenumbers_cm-1": "17i 39 70 74 85 148 164 174 224 243 247 265 284 287 321 335 354 382 437 499 618 739 807 849 994 1009 1057 1073 1082 1092 1114 1152 1196 1345 1387 1397 1416 1424 1426 1436 1445 1458 2892 2919 2922 2944 2976 2986 3002 3006 3034", "structure_Å": "C1 0.00 0.00 2.73; H2 -0.73 -0.72 3.13; H3 0.30 0.68 3.53; H4 0.89 -0.56 2.40; N5 -0.54 0.73 1.56; C6 -1.71 1.62 1.80; C7 -2.71 0.99 2.77; H8 -3.63 1.58 2.80; H9 -2.30 0.95 3.80; H10 -2.97 -0.04 2.46; N11 -1.33 2.99 2.26; C12 -0.28 3.16 3.25; H13 0.70 2.80 2.87; H14 -0.17 4.24 3.47; H15 -0.52 2.65 4.19; Si16 -2.02 4.31 1.34; I17 -2.12 6.60 2.81; Si(s) -0.37 -0.12 -0.02; Si(s) -2.56 2.06 0.08; Si(s) -0.28 4.97 -0.03; Ni(s) -3.85 3.96 0.03; Si(s) -2.49 7.48 -0.06"}}, "run_times": ["a search for a fragment's poses with the learned potential PET-MAD (97 atoms): 698 s on 16 vCPUs (Intel Xeon).", "a search for a step's saddles with the learned potential PET-MAD (97 atoms): 462 s on 16 vCPUs (Intel Xeon).", "rev-vdW-DF2 search for a saddle and its ends in our DFT code, with the learned potential PET-MAD choosing the steps (97 atoms): 961 s on 16 vCPUs (Intel Xeon).", "rev-vdW-DF2 relaxation of a slab in our DFT code (80 atoms): 40 s on 16 vCPUs (Intel Xeon).", "rev-vdW-DF2 single point on a slab in our DFT code, with a search for lower electronic states, 3 runs (80 to 97 atoms): 38 to 545 s each on 16 vCPUs (AMD EPYC, Intel Xeon).", "r²SCAN+rVV10 single point on a slab in our DFT code, with a search for lower electronic states, 2 runs (80 to 97 atoms): 477 to 592 s each on 16 vCPUs (Intel Xeon).", "optB88-vdW single point on a slab in our DFT code, with a search for lower electronic states, 2 runs (80 to 97 atoms): 35 to 61 s each on 16 vCPUs (AMD EPYC).", "RPBE single point on a slab in our DFT code, with a search for lower electronic states, 2 runs (80 to 97 atoms): 28 to 70 s each on 16 vCPUs (AMD EPYC).", "searches for saddles and their ends with a learned potential, and not DFT (97 atoms): 28 s on one shared H100.", "rev-vdW-DF2 force constants of an adsorbate by finite differences in our DFT code, 3 runs (97 atoms): 604 to 2,765 s each on 16 vCPUs (AMD EPYC, Intel Xeon)."]}